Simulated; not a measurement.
{"formula": "La4Ni3Sn8", "space_group": "Pmm2", "property": "orbital make-up of the electronic states", "method": {"name": "r²SCAN, with Löwdin's projections of the states", "program": "our DFT code", "known_error": "In our tests on 61 crystals, our DFT code and VASP agreed within 0.05 eV on a centre and 1 point on a share nine times in ten, but another choice of orbitals often changes a share by 10 to 60% of itself, and typically moves a centre by 0.1 eV, or by 0.3 for an early metal's d and 0.7 for a metal's p."}, "notes": ["Our DFT code projects the states on free atoms' orbitals, made orthogonal by Löwdin's method, and our own script averages over energy, so counts and shares are approximate.", "A shell's centre is the mean energy of the middle 80% of its filled states, over all its element's atoms, and its marks are the means around their 10% and 90% points. Its count includes its share of the bonds, so a formally empty shell has one too.", "Energies are from the Fermi level, and states are counted down to −12 eV, or −17 for La 5d, Sn 5s and Sn 5p. A shell may have gaps between its marks, so its centre is a mean and needn't be a level. Weight in a distant band can pull a mark far out, and the centre too.", "Densities of states are of both spins, and are converged to about 5%, except beside narrow peaks and in dips. Those at the Fermi level are averaged over about 0.1 eV, so beside a steep edge they take in its tail.", "The rest of the states lies in shells that aren't named, such as most elements' outer s, or in no orbital, as between the atoms. Most metals' empty p shells aren't projected on, so their neighbours' counts and shares take in part of that weight.", "The d shell of La is wide enough to take in part of the neighbours' states, so its weight in the filled states and at the Fermi level can be too high.", "The f shell of La is empty in the free atom, so its count is mixed in from other states, and its weight in the filled states and at the Fermi level depends much on the projection.", "These states are calculated without spin–orbit coupling, which would split Sn 5p."], "structure": {"cell": {"a": 4.543, "b": 4.529, "c": 18.14}, "sites": [["La", "1a", 0, 0, 0], ["La", "1b", 0, 0.5, 0.217], ["La", "1c", 0.5, 0, 0.5007], ["La", "1d", 0.5, 0.5, 0.7161], ["Ni", "1a", 0, 0, 0.7978], ["Ni", "1b", 0, 0.5, 0.427], ["Ni", "1c", 0.5, 0, 0.2916], ["Sn", "1a", 0, 0, 0.3592], ["Sn", "1a", 0, 0, 0.6601], ["Sn", "1b", 0, 0.5, 0.564], ["Sn", "1b", 0, 0.5, 0.8639], ["Sn", "1c", 0.5, 0, 0.154], ["Sn", "1c", 0.5, 0, 0.8649], ["Sn", "1d", 0.5, 0.5, 0.0539], ["Sn", "1d", 0.5, 0.5, 0.3589]], "relaxed_in": "r²SCAN", "starting_structure": "a calculated one from the Materials Project"}, "values": {"filled_shells": {"La 5d": {"electrons_per_atom": 2.2, "centre_eV": -2.16, "lower_mark_eV": -7.0, "upper_mark_eV": -0.4}, "La 4f": {"electrons_per_atom": 0.2, "centre_eV": -1.43, "lower_mark_eV": -4.6, "upper_mark_eV": -0.2}, "Ni 3d": {"electrons_per_atom": 8.9, "centre_eV": -1.9, "lower_mark_eV": -3.0, "upper_mark_eV": -0.9}, "Sn 5s": {"electrons_per_atom": 1.4, "centre_eV": -7.5, "lower_mark_eV": -9.4, "upper_mark_eV": -3.7}, "Sn 5p": {"electrons_per_atom": 2.7, "centre_eV": -2.62, "lower_mark_eV": -6.2, "upper_mark_eV": -0.7}}, "states_at_the_fermi_level_per_eV_per_atom": 0.45, "mean_states_per_eV_per_atom_in_ranges_from_the_fermi_level": {"−1.5 to 0 eV": 0.8, "−0.3 to 0 eV": 0.48, "0 to 0.3 eV": 0.41, "0 to 1.5 eV": 0.46}, "shares_at_the_fermi_level_percent": {"La 5d": 33, "Sn 5p": 31, "Ni 3d": 23, "La 4f": 5, "Sn 5s": 4, "the rest": 4}, "states_at_the_fermi_level_per_eV_per_atom_of_its_element": {"La 5d": 0.55, "La 4f": 0.085, "Ni 3d": 0.53, "Sn 5s": 0.036, "Sn 5p": 0.26}}, "ground_state": {"method": "r²SCAN", "program": "our DFT code", "energy_above_hull_meV_per_atom": 1, "magnetic_order": "none"}, "notes_on_the_results": {"notes": ["Within 1.5 eV of the Fermi level the density of states, per eV and atom and averaged over about 0.1 eV, is highest (1.38) at the lower end of that range. Within 1.5 eV of the Fermi level it is lowest (0.29) at +0.70 eV."]}, "run_times": {"this_property": ["Our DFT code, r²SCAN single point with density of states (15 atoms, 192 k-points, 900-point k-mesh for the density of states): 2.4 min on 16 vCPUs (AMD EPYC)."]}}